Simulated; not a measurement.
{"formula": "Na2MgSiO4", "space_group": "Pna2_1", "property": "refractive index and optical absorption", "method": {"name": "r²SCAN by independent particles, moved to HSE06's gap, without excitons, local fields, phonons or spin–orbit coupling", "program": "dft", "known_error": "In our tests on 54 crystals with direct gaps over 1.2 eV, it missed the refractive index measured below the gap by 3% on average, while Abbe numbers were about a quarter too high, and absorption near the edge was often only half the measured."}, "notes": ["The remaining notes are on the crystal's structure and ground state.", "The gap in r²SCAN is typically 20 to 30% too narrow, by our tests."], "structure": {"cell": {"a": 10.91, "b": 5.267, "c": 7.038}, "sites": [["Na", "4a", 0.0892, 0.237, 0], ["Na", "4a", 0.1572, 0.7088, 0.2461], ["Mg", "4a", 0.1577, 0.6979, 0.75], ["Si", "4a", 0.0939, 0.194, 0.498], ["O", "4a", 0.0526, 0.7473, 0.9696], ["O", "4a", 0.111, 0.8875, 0.5273], ["O", "4a", 0.1444, 0.338, 0.6884], ["O", "4a", 0.1707, 0.2778, 0.3074]], "relaxed_in": "r²SCAN", "starting_structure": "a measured one from the Crystallography Open Database"}, "values": {"refractive_index_at_long_wavelengths": 1.53, "electronic_permittivity": 2.35, "refractive_index_at_589_nm": 1.55, "refractive_index_at_589_nm_by_polarisation": {"along a": 1.55, "along b": 1.55, "along c": 1.54}, "birefringence_at_long_wavelengths": 0.007, "birefringence_at_589_nm": 0.007, "abbe_number": 59, "onset_of_direct_absorption_at_1_per_μm_eV": 6.47, "onset_above_band_gap_eV": 0.82, "onset_of_direct_absorption_at_10_per_μm_eV": 6.9, "direct_absorption_at_589_nm_per_μm": 0, "efficiency_of_an_ideal_solar_cell_0.5_μm_thick_by_direct_absorption_percent": 0.0}, "measured": ["Measured on Na2MgSiO4 (isometric): refractive index 1.523 (at 589 nm)."], "ground_state": {"method": "r²SCAN", "program": "dft", "energy_above_hull_meV_per_atom": 0, "magnetic_order": "none"}, "notes_on_the_results": {"notes": ["Every transition is moved up by 1.07 eV, which makes the least direct gap 5.67 eV, as in HSE06. That is also its band gap, to within 0.02 eV.", "The transition across r²SCAN's least direct gap, at Γ, is forbidden or nearly so: its Kane energy 2|p|²/m is under 0.01 eV. The first transition at that point whose mean Kane energy is 1 eV or more lies 0.79 eV higher.", "Direct absorption that is under 1 per μm, but can still matter in a thick piece, begins at the least direct gap of 5.67 eV.", "Some polarisation reaches 1 per μm at 6.44 eV, and at 6.64 eV all of them do, a spread of 0.20 eV. By axis, it is first reached at 6.56 eV along a, 6.44 eV along b and 6.64 eV along c.", "Up to 13 eV, the mean ε₂, smoothed by 0.1 eV, has peaks of 2.3 at 10.5 eV and 2.2 at 12.0 eV.", "The onsets share the error of HSE06's gap. In our tests on crystals other than halides to which it gave 4 to 6 eV, HSE06 missed 14 measured band gaps by 0.4 eV on average, nearly always too narrow, and 28 edges of absorption by as much, either way."]}, "run_times": {"this_property": ["HSE06 single point with band energies (32 atoms, 18 k-points, bands at 6 k-points): 34 s on 16 vCPUs (AMD EPYC).", "r²SCAN single point with independent-particle optics (32 atoms, 48 k-points, 24-point k-mesh for the optics, 202 bands, k·p interpolation between the k-points): 2.0 min on 4 vCPUs (AMD EPYC).", "r²SCAN single point with independent-particle optics (32 atoms, 48 k-points, 1 k-point for the optics, 58 empty bands): 57 s on 4 vCPUs (AMD EPYC).", "Together these used 21 vCPU-minutes."]}}